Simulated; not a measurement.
{"formula": "C16H15NO8", "space_group": "P-1", "property": "refractive index and optical absorption", "method": {"name": "r²SCAN+rVV10 by independent particles, moved to HSE06's gap, without excitons, local fields, phonons or spin–orbit coupling", "program": "dft", "known_error": "In our tests on three crystals of molecules or rare-gas atoms the refractive index was 6 to 9% too high, partly because their relaxed cells are denser than the measured ones."}, "notes": ["Local fields, which are strong in a molecule or a molecular ion, would lower the index most along its bonds, and can halve the birefringence, though they hardly changed a carbonate's.", "The onsets rest on HSE06's gap, which is too narrow in such crystals, and leave out excitons, which lower a real edge and so take back much of that error, or reverse it. In our two tests, that gap lay 0.3 and 0.4 eV above the measured edge of absorption.", "Coordinates of k are in the reciprocal axes of the conventional cell.", "The remaining notes are on the crystal's structure and ground state.", "In a crystal of molecules, the gap in r²SCAN+rVV10 was typically 35 to 45% narrower than by G₀W₀ in our tests."], "structure": {"cell": {"a": 4.933, "b": 11.026, "c": 13.124, "alpha": 88.75, "beta": 83.2, "gamma": 80.17}, "sites": [["C", "2i", 0.0218, 0.3128, 0.4564], ["C", "2i", 0.063, 0.3482, 0.6332], ["C", "2i", 0.0819, 0.6263, 0.4516], ["C", "2i", 0.1159, 0.6656, 0.6385], ["C", "2i", 0.177, 0.2442, 0.0093], ["C", "2i", 0.1898, 0.7577, 0.1837], ["C", "2i", 0.2175, 0.6332, 0.2075], ["C", "2i", 0.2641, 0.2269, 0.4508], ["C", "2i", 0.3057, 0.2629, 0.6288], ["C", "2i", 0.3467, 0.932, 0.8082], ["C", "2i", 0.3372, 0.89, 0.4762], ["C", "2i", 0.3707, 0.4096, 0.9116], ["C", "2i", 0.3843, 0.799, 0.1123], ["C", "2i", 0.3931, 0.2844, 0.9345], ["C", "2i", 0.4048, 0.2014, 0.5364], ["C", "2i", 0.4347, 0.5478, 0.1588], ["H", "2i", 0.0371, 0.863, 0.7642], ["H", "2i", 0.0206, 0.823, 0.2213], ["H", "2i", 0.037, 0.9755, 0.4108], ["H", "2i", 0.0813, 0.1038, 0.0848], ["H", "2i", 0.1979, 0.4746, 0.9475], ["H", "2i", 0.2711, 0.5592, 0.4457], ["H", "2i", 0.2846, 0.389, 0.1963], ["H", "2i", 0.3439, 0.1799, 0.3793], ["H", "2i", 0.371, 0.9749, 0.8795], ["H", "2i", 0.361, 0.8956, 0.0928], ["H", "2i", 0.3839, 0.6305, 0.8576], ["H", "2i", 0.4287, 0.9837, 0.743], ["H", "2i", 0.416, 0.2452, 0.6958], ["H", "2i", 0.427, 0.5846, 0.7027], ["H", "2i", 0.4629, 0.838, 0.8059], ["O", "2i", 0.0122, 0.7184, 0.719], ["O", "2i", 0.0104, 0.6837, 0.944], ["O", "2i", 0.0353, 0.5845, 0.2783], ["O", "2i", 0.0569, 0.9322, 0.8064], ["O", "2i", 0.2062, 0.1231, 0.0217], ["O", "2i", 0.217, 0.9164, 0.393], ["O", "2i", 0.2461, 0.936, 0.5611], ["O", "2i", 0.35, 0.5882, 0.6306], ["N", "2i", 0.4653, 0.4231, 0.1895]], "relaxed_in": "r²SCAN+rVV10", "starting_structure": "a measured one from the Crystallography Open Database"}, "values": {"refractive_index_at_long_wavelengths": 1.79, "electronic_permittivity": 3.2, "refractive_index_at_589_nm": 1.84, "refractive_index_at_589_nm_by_polarisation": {"at 41° from a": 1.69, "at 38° from c": 1.85, "at 51° from a": 1.98}, "birefringence_at_long_wavelengths": 0.262, "birefringence_at_589_nm": 0.295, "abbe_number": 19, "onset_of_direct_absorption_at_1_per_μm_eV": 3.32, "onset_above_band_gap_eV": 0.18, "onset_of_direct_absorption_at_10_per_μm_eV": 4.37, "direct_absorption_at_589_nm_per_μm": 0, "efficiency_of_an_ideal_solar_cell_0.5_μm_thick_by_direct_absorption_percent": 1.5}, "ground_state": {"method": "r²SCAN+rVV10", "program": "dft", "energy_above_hull_meV_per_atom": 192, "magnetic_order": "none"}, "notes_on_the_results": {"notes": ["Every transition is moved up by 0.82 eV, which makes the least direct gap 3.25 eV, as in HSE06. The band gap in HSE06 is 3.14 eV, and without phonons nothing is absorbed between the two.", "The transition across r²SCAN+rVV10's least direct gap, at the zone-boundary point k = (0, 0, 0.5), is weak: its Kane energy 2|p|²/m is 0.10 eV, as a mean over polarisations. The first transition at that point whose mean Kane energy is 1 eV or more lies 1.99 eV higher.", "Some polarisation reaches 1 per μm at 3.25 eV, and each has done so by 3.91 eV. But they don't all reach it at once until 4.45 eV.", "Up to 10 eV, the mean ε₂, smoothed by 0.1 eV, has peaks of 3.4 at 4.6 eV, 4.8 at 5.4 eV, 2.6 at 6.1 eV and 2.1 at 7.2 eV.", "Sunlight (AM1.5G) offers 1.2 mA/cm² above the band gap of 3.14 eV, of which a film 500 nm thick on a mirror, with no reflection at its front, absorbs 0.6 by direct transitions. With only the radiative loss of a perfect absorber with that gap, a film's efficiency would be 1.5%."]}, "run_times": {"this_property": ["HSE06 single point with band energies (80 atoms, 12 k-points, bands at 5 k-points): 30 s on 32 vCPUs (AMD EPYC).", "r²SCAN+rVV10 single point with independent-particle optics (80 atoms, 32 k-points, 311 bands, k·p interpolation between the k-points): 2.3 min on 16 vCPUs (Intel Xeon).", "r²SCAN+rVV10 single point with independent-particle optics (80 atoms, 32 k-points, 1 k-point for the optics, 101 empty bands): 48 s on 16 vCPUs (Intel Xeon).", "Together these used 66 vCPU-minutes."]}}